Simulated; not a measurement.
{"series": "Core levels of the products of the adsorption of compounds of Hf on amorphous HfO₂ with 6.7 OH per nm²", "what_changes": "the ligands", "about": "These values are gathered from the members' own records, and the series may have further members that aren't given here. A pair of members is compared in the methods that have both. The methods disagree on it if two put it in opposite orders, each by more than any stated margin, and it's otherwise too close to tell if one is within that margin. Signs are counted likewise. A percentage is null where the mean size is within the margin. Agreement between methods doesn't show that they're right.", "quantities": [{"quantity": "Hf 4f7/2 binding energy from the clean face's vacuum level, in eV", "methods_and_checks": ["Plane-wave PAW DFT in VASP 6.6.1, as the difference of total energies with and without a core hole, corrected on a surface for the hole's periodic images. Each functional takes the same structure, which r²SCAN+rVV10 in our DFT code relaxed, mostly from a learned potential's proposal. Each element's binding energies are tied to one measured line, so the functionals' agreement on their size shows little, and it's their changes between members that test them. The runs have a frozen core, and on our test molecules r²SCAN's 2p shifts of Al, Si, P and S were on average 6 to 7% larger than all-electron PySCF's, by up to 0.6 eV, and some metals' were off by as large a share or more. A small shift whose initial- and final-state parts nearly cancel can be off by a larger one. A member with unlike atoms of an element gives the sort that its note names. Unless the quantity names an element, that atom can be of another element from one member to the next, as the one that binds comes first. Outside metals each face has its own zero, its vacuum level, so a change of binding energy between faces includes that of their potentials, and spectra wouldn't show it as it stands. Members can differ in their site and coverage, and their own records have the known errors."], "members": [{"member": "Hf(NMe2)4", "note": "4f7/2 of Hf in C8H25HfN4, bonded to 4 N, and to 2 O of the surface; its sort is unchecked against measurements", "r²SCAN": 20.57, "HSE06": 20.6, "PBEsol": 20.19}, {"member": "HfCp(NMe2)3", "note": "4f7/2 of Hf in C11H24HfN3, bonded to 3 N and 5 C, and to 2 O of the surface; its sort is unchecked against measurements", "r²SCAN": 19.95, "HSE06": 19.93, "PBEsol": 19.6}, {"member": "Hf(NEtMe)4", "note": "4f7/2 of Hf in C12H33HfN4, bonded to 4 N, and to 2 O of the surface; its sort is unchecked against measurements", "r²SCAN": 19.71, "HSE06": 19.72, "PBEsol": 19.37}], "agreement": {"margin": 0.1, "all methods": {"on_each_member's_sign": {"agree": 3, "disagree": 0}, "on_each_pair's_order": {"agree": 3, "disagree": 0}}, "HSE06 against r²SCAN": {"on_each_member's_sign": {"agree": 3, "disagree": 0}, "on_each_pair's_order": {"agree": 3, "disagree": 0}, "mean_difference": 0.00667, "mean_absolute_difference_as_percent_of_the_mean_size": 0.1, "mean_absolute_difference_in_changes_between_members_as_percent_of_their_mean_size": 5.8}, "PBEsol against r²SCAN": {"on_each_member's_sign": {"agree": 3, "disagree": 0}, "on_each_pair's_order": {"agree": 3, "disagree": 0}, "mean_difference": -0.357, "mean_absolute_difference_as_percent_of_the_mean_size": 1.8, "mean_absolute_difference_in_changes_between_members_as_percent_of_their_mean_size": 4.7}}}, {"quantity": "shift of the named atom's line from the free molecule's, in eV", "methods_and_checks": ["Plane-wave PAW DFT in VASP 6.6.1, as the difference of total energies with and without a core hole, corrected on a surface for the hole's periodic images. Each functional takes the same structure, which r²SCAN+rVV10 in our DFT code relaxed, mostly from a learned potential's proposal. Each element's binding energies are tied to one measured line, so the functionals' agreement on their size shows little, and it's their changes between members that test them. The runs have a frozen core, and on our test molecules r²SCAN's 2p shifts of Al, Si, P and S were on average 6 to 7% larger than all-electron PySCF's, by up to 0.6 eV, and some metals' were off by as large a share or more. A small shift whose initial- and final-state parts nearly cancel can be off by a larger one. A member with unlike atoms of an element gives the sort that its note names. Unless the quantity names an element, that atom can be of another element from one member to the next, as the one that binds comes first. Outside metals each face has its own zero, its vacuum level, so a change of binding energy between faces includes that of their potentials, and spectra wouldn't show it as it stands. Members can differ in their site and coverage, and their own records have the known errors."], "members": [{"member": "Hf(NMe2)4", "note": "4f7/2 of Hf in C8H25HfN4, bonded to 4 N, and to 2 O of the surface; counted from free Hf(NMe2)4's Hf bonded to 4 N; its sort is unchecked against measurements", "r²SCAN": 0.38, "HSE06": 0.41, "PBEsol": 0.27}, {"member": "HfCp(NMe2)3", "note": "4f7/2 of Hf in C11H24HfN3, bonded to 3 N and 5 C, and to 2 O of the surface; counted from free HfCp(NMe2)3's Hf bonded to 3 N and 5 C; its sort is unchecked against measurements", "r²SCAN": -0.5, "HSE06": -0.46, "PBEsol": -0.57}, {"member": "Hf(NEtMe)4", "note": "4f7/2 of Hf in C12H33HfN4, bonded to 4 N, and to 2 O of the surface; counted from free Hf(NEtMe)4's Hf bonded to 4 N; its sort is unchecked against measurements", "r²SCAN": -0.43, "HSE06": -0.41, "PBEsol": -0.49}], "agreement": {"margin": 0.1, "all methods": {"on_each_member's_sign": {"agree": 3, "disagree": 0}, "on_each_pair's_order": {"agree": 2, "disagree": 0, "too_close_to_tell": 1}}, "HSE06 against r²SCAN": {"on_each_member's_sign": {"agree": 3, "disagree": 0}, "on_each_pair's_order": {"agree": 2, "disagree": 0, "too_close_to_tell": 1}, "mean_difference": 0.03, "mean_absolute_difference_as_percent_of_the_mean_size": 6.9, "mean_absolute_difference_in_changes_between_members_as_percent_of_their_mean_size": 2.3}, "PBEsol against r²SCAN": {"on_each_member's_sign": {"agree": 3, "disagree": 0}, "on_each_pair's_order": {"agree": 2, "disagree": 0, "too_close_to_tell": 1}, "mean_difference": -0.08, "mean_absolute_difference_as_percent_of_the_mean_size": 18.3, "mean_absolute_difference_in_changes_between_members_as_percent_of_their_mean_size": 5.7}}}, {"quantity": "N 1s binding energy from the clean face's vacuum level, in eV", "methods_and_checks": ["Plane-wave PAW DFT in VASP 6.6.1, as the difference of total energies with and without a core hole, corrected on a surface for the hole's periodic images. Each functional takes the same structure, which r²SCAN+rVV10 in our DFT code relaxed, mostly from a learned potential's proposal. Each element's binding energies are tied to one measured line, so the functionals' agreement on their size shows little, and it's their changes between members that test them. The runs have a frozen core, and on our test molecules r²SCAN's 2p shifts of Al, Si, P and S were on average 6 to 7% larger than all-electron PySCF's, by up to 0.6 eV, and some metals' were off by as large a share or more. A small shift whose initial- and final-state parts nearly cancel can be off by a larger one. A member with unlike atoms of an element gives the sort that its note names. Unless the quantity names an element, that atom can be of another element from one member to the next, as the one that binds comes first. Outside metals each face has its own zero, its vacuum level, so a change of binding energy between faces includes that of their potentials, and spectra wouldn't show it as it stands. Members can differ in their site and coverage, and their own records have the known errors."], "members": [{"member": "Hf(NMe2)4", "note": "1s of N in C8H25HfN4, bonded to 2 C and Hf, and to Hf of the surface; its sort is unchecked against measurements", "r²SCAN": 402.43, "HSE06": 402.55, "PBEsol": 402.54}, {"member": "HfCp(NMe2)3", "note": "1s of N in C11H24HfN3, bonded to H, 2 C and Hf; its sort is unchecked against measurements", "r²SCAN": 403.47, "HSE06": 403.51, "PBEsol": 403.48}, {"member": "Hf(NEtMe)4", "note": "1s of N in C12H33HfN4, bonded to H, 2 C and Hf; its sort is unchecked against measurements", "r²SCAN": 404.01, "HSE06": 404.07, "PBEsol": 404.01}], "agreement": {"margin": 0.1, "all methods": {"on_each_member's_sign": {"agree": 3, "disagree": 0}, "on_each_pair's_order": {"agree": 3, "disagree": 0}}, "HSE06 against r²SCAN": {"on_each_member's_sign": {"agree": 3, "disagree": 0}, "on_each_pair's_order": {"agree": 3, "disagree": 0}, "mean_difference": 0.0733, "mean_absolute_difference_as_percent_of_the_mean_size": 0.0, "mean_absolute_difference_in_changes_between_members_as_percent_of_their_mean_size": 5.1}, "PBEsol against r²SCAN": {"on_each_member's_sign": {"agree": 3, "disagree": 0}, "on_each_pair's_order": {"agree": 3, "disagree": 0}, "mean_difference": 0.04, "mean_absolute_difference_as_percent_of_the_mean_size": 0.0, "mean_absolute_difference_in_changes_between_members_as_percent_of_their_mean_size": 7.0}}}, {"quantity": "C 1s binding energy from the clean face's vacuum level, in eV", "methods_and_checks": ["Plane-wave PAW DFT in VASP 6.6.1, as the difference of total energies with and without a core hole, corrected on a surface for the hole's periodic images. Each functional takes the same structure, which r²SCAN+rVV10 in our DFT code relaxed, mostly from a learned potential's proposal. Each element's binding energies are tied to one measured line, so the functionals' agreement on their size shows little, and it's their changes between members that test them. The runs have a frozen core, and on our test molecules r²SCAN's 2p shifts of Al, Si, P and S were on average 6 to 7% larger than all-electron PySCF's, by up to 0.6 eV, and some metals' were off by as large a share or more. A small shift whose initial- and final-state parts nearly cancel can be off by a larger one. A member with unlike atoms of an element gives the sort that its note names. Unless the quantity names an element, that atom can be of another element from one member to the next, as the one that binds comes first. Outside metals each face has its own zero, its vacuum level, so a change of binding energy between faces includes that of their potentials, and spectra wouldn't show it as it stands. Members can differ in their site and coverage, and their own records have the known errors."], "members": [{"member": "Hf(NMe2)4", "note": "1s of C in C8H25HfN4, bonded to 3 H and N; its sort is unchecked against measurements", "r²SCAN": 290.31, "HSE06": 290.36, "PBEsol": 290.25}, {"member": "HfCp(NMe2)3", "note": "1s of C in C11H24HfN3, bonded to 3 H and N; its sort is unchecked against measurements", "r²SCAN": 289.35, "HSE06": 289.38, "PBEsol": 289.3}, {"member": "Hf(NEtMe)4", "note": "1s of C in C12H33HfN4, bonded to 3 H and N; its sort is unchecked against measurements", "r²SCAN": 289.6, "HSE06": 289.63, "PBEsol": 289.56}], "agreement": {"margin": 0.1, "all methods": {"on_each_member's_sign": {"agree": 3, "disagree": 0}, "on_each_pair's_order": {"agree": 3, "disagree": 0}}, "HSE06 against r²SCAN": {"on_each_member's_sign": {"agree": 3, "disagree": 0}, "on_each_pair's_order": {"agree": 3, "disagree": 0}, "mean_difference": 0.0367, "mean_absolute_difference_as_percent_of_the_mean_size": 0.0, "mean_absolute_difference_in_changes_between_members_as_percent_of_their_mean_size": 2.1}, "PBEsol against r²SCAN": {"on_each_member's_sign": {"agree": 3, "disagree": 0}, "on_each_pair's_order": {"agree": 3, "disagree": 0}, "mean_difference": -0.05, "mean_absolute_difference_as_percent_of_the_mean_size": 0.0, "mean_absolute_difference_in_changes_between_members_as_percent_of_their_mean_size": 2.1}}}, {"quantity": "shift from the substrate's own line, of a surface atom that the species has changed, in eV", "methods_and_checks": ["Plane-wave PAW DFT in VASP 6.6.1, as the difference of total energies with and without a core hole, corrected on a surface for the hole's periodic images. Each functional takes the same structure, which r²SCAN+rVV10 in our DFT code relaxed, mostly from a learned potential's proposal. Each element's binding energies are tied to one measured line, so the functionals' agreement on their size shows little, and it's their changes between members that test them. The runs have a frozen core, and on our test molecules r²SCAN's 2p shifts of Al, Si, P and S were on average 6 to 7% larger than all-electron PySCF's, by up to 0.6 eV, and some metals' were off by as large a share or more. A small shift whose initial- and final-state parts nearly cancel can be off by a larger one. A member with unlike atoms of an element gives the sort that its note names. Unless the quantity names an element, that atom can be of another element from one member to the next, as the one that binds comes first. Outside metals each face has its own zero, its vacuum level, so a change of binding energy between faces includes that of their potentials, and spectra wouldn't show it as it stands. Members can differ in their site and coverage, and their own records have the known errors."], "members": [{"member": "Hf(NMe2)4", "note": "4f7/2 of surface Hf bonded to 6 O, and to N of the species; its sort is unchecked against measurements", "r²SCAN": 0.47, "HSE06": 0.53, "PBEsol": 0.42}, {"member": "HfCp(NMe2)3", "note": "1s of surface O bonded to 2 Hf, and to Hf of the species; its sort is unchecked against measurements", "r²SCAN": -0.07, "HSE06": -0.08, "PBEsol": -0.11}, {"member": "Hf(NEtMe)4", "note": "1s of surface O bonded to 2 Hf, and to Hf of the species; its sort is unchecked against measurements", "r²SCAN": 0.1, "HSE06": 0.09, "PBEsol": 0.05}], "agreement": {"margin": 0.1, "all methods": {"on_each_member's_sign": {"agree": 1, "disagree": 0, "too_close_to_tell": 2}, "on_each_pair's_order": {"agree": 3, "disagree": 0}}, "HSE06 against r²SCAN": {"on_each_member's_sign": {"agree": 1, "disagree": 0, "too_close_to_tell": 2}, "on_each_pair's_order": {"agree": 3, "disagree": 0}, "mean_difference": 0.0133, "mean_absolute_difference_as_percent_of_the_mean_size": 12.5, "mean_absolute_difference_in_changes_between_members_as_percent_of_their_mean_size": 13.0}, "PBEsol against r²SCAN": {"on_each_member's_sign": {"agree": 1, "disagree": 0, "too_close_to_tell": 2}, "on_each_pair's_order": {"agree": 3, "disagree": 0}, "mean_difference": -0.0467, "mean_absolute_difference_as_percent_of_the_mean_size": 21.9, "mean_absolute_difference_in_changes_between_members_as_percent_of_their_mean_size": 1.9}}}]}